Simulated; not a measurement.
{"formula": "Sr3AcMn2O8", "space_group": "Amm2", "property": "lattice thermal conductivity", "of": {"temperature_K": 600}, "method": {"name": "the phonons' Boltzmann equation with three-phonon, four-phonon and isotope scattering but none by electrons or spins, and wave-like tunnelling between branches, on forces from r²SCAN+U", "program": "The DFT code, phono3py 4.13 and FourPhonon 1.3, with our own scripts for the force constants", "known_error": "In our test on six metals, against the lattice's part in published calculations that have the electrons' scattering, three came within 15% and three were about 2 to 4 times too high, and four carbides and nitrides that we checked for their high values were 4 to 9 times too high."}, "notes": ["The crystal is taken as perfectly ordered, and any mixing of its elements on one kind of site, as in a solid solution, would usually lower the conductivity, and greatly if their masses differ widely.", "The conductivity is a mean over directions, for the perfect lattice as it is at 0 K, whether or not that survives to this temperature.", "The force constants were fitted to the forces in 100 randomly displaced supercells, without the long-range forces of Born charges, which need a gap.", "The forces are those of the ferromagnetic state that was calculated, at 0 K. Heat that the spins carry is left out, and so is their scattering of phonons. That scattering would lower the lattice's part, above all where the spins are disordered.", "The strongest bonds set the cubic forces' share, which says little of a loosely held atom.", "The carriers' medians are weighted by the heat that each mode carries, and that of the free path needn't be the product of the other two. These medians follow whichever modes still carry the heat, so more scattering can raise them.", "Branches are counted from the lowest at each wavevector.", "The phonons' mesh has 486 wavevectors, and a listed mode's share of the heat is that of all its equivalent wavevectors together. The modes nearest Γ also stand for the longer waves that the mesh misses, so their shares, and those of the lowest frequencies, depend on the mesh.", "Tunnelling between branches is in the conductivity, and is left out of the shares of the heat and of the medians.", "An element's sites are numbered in the order in which the structure lists them.", "The heat capacity and the diffusivity too are the vibrations' alone.", "The supercells' electrons are smeared by 0.2 eV, which weakens any anomaly that comes from the Fermi surface.", "Ac is taken as one isotope, and the defects that radioactive decay leaves in a real crystal, which lower its conductivity, are left out.", "Wavevectors q are in the reciprocal axes of the conventional cell.", "The vibrations are calculated without spin–orbit coupling, which can shift them with such heavy atoms.", "The remaining notes are on the crystal's structure and ground state.", "r²SCAN+U can choose the wrong magnetic order, or give one to a crystal that really has none."], "caution": "Some of these results are doubtful; see the notes after them.", "structure": {"cell": {"a": 5.505, "b": 5.51, "c": 12.492}, "sites": [["Sr", "2a", 0, 0, 0], ["Sr", "2a", 0, 0, 0.281], ["Sr", "2b", 0.5, 0, 0.497], ["Mn", "2a", 0, 0, 0.6355], ["Mn", "2b", 0.5, 0, 0.1371], ["Ac", "2b", 0.5, 0, 0.7817], ["O", "2a", 0, 0, 0.4813], ["O", "2a", 0, 0, 0.7977], ["O", "2b", 0.5, 0, 0.2971], ["O", "2b", 0.5, 0, 0.9798], ["O", "8f", 0.2524, 0.2488, 0.6398]], "relaxed_in": "r²SCAN+U (U = 1.7 eV on Mn)", "starting_structure": "a guess, made by putting other elements into another crystal's structure, and relaxing or resizing it with learned potentials"}, "values": {"conductivity_W_per_m_K": 2.5, "conductivity_by_axis_W_per_m_K": {"a": 2.6, "b": 2.6, "c": 2.1}, "isotopically_pure_conductivity_W_per_m_K": 2.5, "conductivity_in_100_nm_grains_W_per_m_K": 2.1, "conductivity_by_axis_within_one_100_nm_grain_W_per_m_K": {"a": 2.3, "b": 2.3, "c": 1.6}, "frequency_below_which_heat_is_carried_in_100_nm_grains_cm-1": {"50%": 74, "90%": 459}, "percent_of_heat_by_the_lowest_three_branches_in_100_nm_grains": 58, "lattice_thermal_diffusivity_mm2_per_s": 0.84, "isochoric_heat_capacity_MJ_per_m3_K": 2.92, "heat_carriers": {"median_free_path_nm": 12, "median_speed_km_per_s": 3.1, "median_lifetime_ps": 4.0, "percent_of_heat_capacity_that_carries_half_the_heat": 0.61}, "frequency_below_which_heat_is_carried_cm-1": {"50%": 66, "90%": 420}, "percent_of_heat_by_frequency_cm-1": {"0 to 50": 34, "50 to 100": 33, "100 to 150": 6, "150 to 200": 3, "200 to 250": 5, "250 to 300": 3, "300 to 350": 2, "350 to 400": 4, "400 to 450": 2, "450 to 500": 4, "over 500": 4}, "percent_of_heat_by_branch": {"1": 21, "2": 26, "3": 20, "4": 0, "5": 1, "6": 0, "7 to 42": 31}, "modes_that_carry_the_most_heat": [{"branch": 2, "at": "q = (1/9, 0, 0)", "equivalent_wavevectors": 2, "frequency_cm-1": 23, "speed_km_per_s": 3.4, "lifetime_ps": 44, "percent_of_heat": 3.9}, {"branch": 2, "at": "q = (0, 0, 1/3)", "equivalent_wavevectors": 2, "frequency_cm-1": 29, "speed_km_per_s": 3.1, "lifetime_ps": 34, "percent_of_heat": 3.6}, {"branch": 1, "at": "q = (0, 0, 1/3)", "equivalent_wavevectors": 2, "frequency_cm-1": 28, "speed_km_per_s": 3.1, "lifetime_ps": 33, "percent_of_heat": 3.5}, {"branch": 3, "at": "q = (0, 1/9, 1/3)", "equivalent_wavevectors": 4, "frequency_cm-1": 66, "speed_km_per_s": 5.3, "lifetime_ps": 7.2, "percent_of_heat": 3.4}, {"branch": 3, "at": "q = (1/9, 0, 1/3)", "equivalent_wavevectors": 4, "frequency_cm-1": 66, "speed_km_per_s": 5.2, "lifetime_ps": 7.2, "percent_of_heat": 3.3}, {"branch": 3, "at": "q = (1/9, 1/9, 1/3)", "equivalent_wavevectors": 8, "frequency_cm-1": 74, "speed_km_per_s": 4.8, "lifetime_ps": 4.8, "percent_of_heat": 3.2}, {"branch": 1, "at": "q = (0, 1/9, 0)", "equivalent_wavevectors": 2, "frequency_cm-1": 22, "speed_km_per_s": 3.3, "lifetime_ps": 38, "percent_of_heat": 3.1}, {"branch": 1, "at": "q = (1/9, 1/9, 0)", "equivalent_wavevectors": 4, "frequency_cm-1": 31, "speed_km_per_s": 3.5, "lifetime_ps": 16, "percent_of_heat": 2.8}], "heat_capacity_weighted_anharmonic_linewidth_percent_of_frequency": 5.8, "cubic_forces_at_classical_thermal_displacements_percent_of_harmonic": 20, "four_phonon_percent_of_heat_carrying_phonons_scattering": 10, "tunnelling_percent_of_conductivity": 24}, "ground_state": {"method": "r²SCAN+U", "program": "dft", "energy_above_hull_meV_per_atom": 0, "magnetic_order": "ferromagnetic", "kind_of_order_is_decided_in_this_method": false}, "notes_on_the_results": {"notes": ["In r²SCAN+U the crystal has no gap, or one of under 0.1 eV. Heat that electrons carry, which is most of a good metal's, is left out, and so is their scattering of phonons. In our test, InAs, InSb and black phosphorus, whose calculated gaps are under 0.1 eV, came within 13% of their measured conductivities. Cu, TiC and θ-TaN came within 15% of the lattice's part in published calculations that have that scattering, but W was 4 times as high. Al was about 2 to 3.5 times as high as published even without it. TiN, HfN, TaC and NbC, which were checked for their high values, were 4 to 9 times as high as published lattice parts.", "The conductivity would be 9% higher without four-phonon scattering, and 1% lower in the relaxation-time approximation.", "Our own correction for the longest sound waves, which phono3py's mesh samples poorly, gives 13% of the conductivity.", "The grains' walls are taken to scatter every phonon. The conductivity in grains includes 0.58 W/(m K) of tunnelling, which was calculated again with the walls' scattering added to the modes' widths. The values by axis within one grain include tunnelling.", "Tunnelling isn't calculated again for the mean values without four-phonon scattering and with one isotope of each element, but is held at 0.58 W/(m K).", "By the fitted force constants, the lowest optical mode at Γ is 97 cm⁻¹, moving the atoms mostly along a, with 50% of its kinetic energy on Ac, 35% on Sr (32% on Sr3) and 13% on O; and the lowest mode of the waves that double the cell, at the zone-boundary point q = (0, 0, 1), is 63 cm⁻¹, moving the atoms mostly along a, with 62% of its kinetic energy on Ac, 18% on Sr and 10% on Mn. A mode can be low because its atoms are heavy, so these shares needn't show which atom is held most loosely.", "At 600 K its phonons are strongly damped. Heat then also shifts their frequencies, which is left out, and can change the value by a third or more.", "A separate calculation of its harmonic spectrum, by frozen waves, found no imaginary mode at its own wavevectors.", "The remaining notes are on the crystal's structure and ground state.", "The magnetic order is undecided, since the lowest states are too close to rank with confidence.", "The crystal comes out as a metal with its U, which suits insulators: a U favours moments, and an order of charges or orbitals that would open a gap can be missed."]}, "run_times": {"this_property": ["Drawing of randomly displaced supercells: 2 s on 4 vCPUs (AMD EPYC).", "r²SCAN+U single point, 104 runs (spin-polarised): from 2.1 min (42 atoms, 30 k-points) to 34 min (70 atoms, 32 k-points) on 16 vCPUs, summing to 14 h.", "phono3py and FourPhonon, phonon Boltzmann transport with three-phonon scattering and randomly sampled four-phonon processes, after a fit of force constants to given forces (14 atoms, 486 three-phonon q-points): 4.9 min on 16 vCPUs (AMD EPYC).", "Together these used 219 vCPU-hours."]}}